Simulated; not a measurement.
{"formula": "Mg2RhIr", "space_group": "Cm", "property": "Bader charges", "method": {"name": "r²SCAN, with Bader's analysis of the density", "program": "our DFT code", "known_error": "In our tests on over 100 crystals, our DFT code's and VASP's mean charges of an element differed by 0.01 e in the median, and by about 0.3 e at most, in perchlorates, where our DFT code's match a calculation with all the electrons."}, "notes": ["A Bader charge is not an oxidation state: in a salt it's usually smaller, and in an alloy it also counts how the atoms share the space.", "Our own script averages the atoms' charges, and gives any maximum of the density on a bond between two like atoms of a non-metal or metalloid to those atoms.", "Electrons between the atoms, as in an electride, count as an atom's unless the density has a maximum there.", "The values leave out spin–orbit coupling."], "values": {"mean_charges_e": {"Mg": 1.58, "Rh": -1.37, "Ir": -1.79}, "mean_basin_volumes_Å3": {"Mg": 5.4, "Rh": 23.6, "Ir": 26.7}}, "structure": {"cell": {"a": 9.895, "b": 2.867, "c": 4.637, "beta": 111.65}, "sites": [["Mg", "2a", 0, 0, 0], ["Mg", "2a", 0.2174, 0, 0.6068], ["Rh", "2a", 0.4671, 0, 0.4915], ["Ir", "2a", 0.7503, 0, 0.1181]], "relaxed_in": "r²SCAN", "starting_structure": "a calculated one from the Alexandria database"}, "ground_state": {"method": "r²SCAN", "program": "our DFT code", "energy_above_hull_meV_per_atom": 31, "magnetic_order": "none"}, "run_times": {"this_property": ["Our DFT code, r²SCAN single point with Bader charges (4 atoms, 3,456 k-points): 20 s on 16 vCPUs (AMD EPYC)."]}}